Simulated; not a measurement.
{"formula": "C15H9BrClN2O3Re", "space_group": "P-1", "property": "spin–orbit splittings at the band edges", "method": {"name": "r²SCAN with spin–orbit coupling", "program": "dft", "known_error": "In our tests on 11 semiconductors with no atom heavier than tellurium, r²SCAN's split-off energies were typically 5% under the measured ones (in Carrier and Wei, arXiv:cond-mat/0403409), while its gaps are usually too narrow, and its spin splittings have had only one test against measurement (Sakano et al., arXiv:1205.3005)."}, "notes": ["The bands, and so the gap, were made self-consistent with spin–orbit coupling, with no atom moved.", "The crystal has an inversion, which with time reversal keeps every level twofold, so no band's spins are split.", "Coordinates of k are in the reciprocal axes of the conventional cell."], "caution": "The crystal's structure or ground state is in some doubt; see the notes after the results.", "values": {"r²SCAN_gap_without_the_coupling_eV": 1.91, "r²SCAN_gap_with_the_coupling_eV": 1.83, "valence_top_at": "near k = (0, 0.29, 0.37)", "conduction_bottom_at": "zone-boundary point k = (0.5, 0.5, 0)", "valence_spin_splitting_meV": 0, "valence_spin_splitting_coefficient_α_eV_Å": 0, "conduction_spin_splitting_meV": 0, "conduction_spin_splitting_coefficient_α_eV_Å": 0}, "structure": {"cell": {"a": 8.602, "b": 8.731, "c": 10.673, "alpha": 77.02, "beta": 82.77, "gamma": 82.75}, "sites": [["N", "2i", 0.001, 0.3252, 0.302], ["N", "2i", 0.2686, 0.1795, 0.215], ["H", "2i", 0.1234, 0.0345, 0.6673], ["H", "2i", 0.1293, 0.4783, 0.6475], ["H", "2i", 0.1576, 0.9743, 0.244], ["H", "2i", 0.2544, 0.8556, 0.0269], ["H", "2i", 0.3738, 0.8926, 0.5843], ["H", "2i", 0.3728, 0.6097, 0.5736], ["H", "2i", 0.3683, 0.2554, 0.7284], ["H", "2i", 0.3797, 0.8905, 0.334], ["H", "2i", 0.4887, 0.2885, 0.0316], ["Re", "2i", 0.2254, 0.423, 0.2409], ["C", "2i", 0.0013, 0.1713, 0.2964], ["C", "2i", 0.1307, 0.9109, 0.6634], ["C", "2i", 0.132, 0.6005, 0.6524], ["C", "2i", 0.1488, 0.0978, 0.2492], ["C", "2i", 0.1605, 0.6149, 0.2972], ["C", "2i", 0.1717, 0.5224, 0.0717], ["C", "2i", 0.2685, 0.8324, 0.6163], ["C", "2i", 0.2684, 0.6753, 0.6106], ["C", "2i", 0.299, 0.0646, 0.8823], ["C", "2i", 0.336, 0.9109, 0.9492], ["C", "2i", 0.4007, 0.137, 0.7811], ["C", "2i", 0.4162, 0.0979, 0.1839], ["C", "2i", 0.433, 0.4857, 0.1922], ["C", "2i", 0.4573, 0.9448, 0.2525], ["C", "2i", 0.4786, 0.8296, 0.9153], ["O", "2i", 0.1172, 0.7279, 0.3366], ["O", "2i", 0.1416, 0.5909, 0.9702], ["O", "2i", 0.4418, 0.4748, 0.8387], ["Br", "2i", 0.2976, 0.2843, 0.4753], ["Cl", "2i", 0.1227, 0.1703, 0.924]], "relaxed_in": "r²SCAN+rVV10", "starting_structure": "a measured one from the Crystallography Open Database"}, "ground_state": {"method": "r²SCAN+rVV10", "program": "dft", "energy_above_hull_meV_per_atom": 268, "magnetic_order": "none"}, "notes_on_the_results": {"notes": ["Without the coupling, neither edge is a threefold level that lies clear of the other bands, so no split-off energy is given.", "The remaining notes are on the crystal's structure and ground state.", "In our tests on crystals of molecules, so narrow a gap in r²SCAN+rVV10 was typically 25 to 40% narrower than HSE06's."]}, "run_times": {"this_property": ["r²SCAN single point, 2 runs (64 atoms): 16 s (18 k-points) and 40 s (60 k-points) on 16 vCPUs (Intel Xeon).", "r²SCAN single point with band energies, 3 runs (64 atoms, 18 k-points): from 30 s (bands at 96 k-points) to 59 s (bands at 83 k-points) on 16 vCPUs, summing to 2.2 min.", "r²SCAN+SOC single point with band energies (64 atoms, 18 k-points, with a search for the band edges over many further k-points): 27 s on 16 vCPUs (AMD EPYC).", "Together these used 57 vCPU-minutes."]}}